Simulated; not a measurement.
{"formula": "GdNi2P2", "space_group": "I4/mmm", "property": "Mössbauer parameters", "of": {"nucleus": "155Gd"}, "method": {"name": "r²SCAN", "program": "dft", "known_error": "In our tests its isomer shifts missed 17 measured ones by 0.02 mm/s on average, of a range of 0.7."}, "notes": ["The parameters are for atoms at rest. Velocities are for the γ ray of 86.5 keV. The coupling is eQVzz, for the ground level's tabulated quadrupole moment Q of +1270 mb (Stone, IAEA, INDC(NDS)-0833, 2021).", "The isomer shift is against a source in SmPd₃, from the density at the nucleus by a straight line that is fitted to the measured shifts of 17 sites. Thirteen of those sites are in closely related silicides, and none is in an oxide. In our tests on three metals, Vzz was 0.4 to 1.6 times the measured one.", "Spin–orbit coupling is left out, which can move the gradients at and beside Gd. In our tests it moved some heavy elements' by next to nothing, and Bi's in Bi₂Se₃ by over half.", "The gradients are those of the magnetic state, whose order, uneven filling of the orbitals or slight distortion can give a site a gradient or an asymmetry that the structure's symmetry forbids.", "The remaining notes are on the crystal's structure and ground state.", "r²SCAN can choose the wrong magnetic order in a metal."], "values": {"sites": {"Gd": {"isomer_shift_mm_per_s": 0.6, "quadrupole_coupling_mm_per_s": -1.28, "Vzz_1e21_V_per_m2": -2.91, "asymmetry": 0.01, "Vzz_axis": "along c"}}}, "structure": {"cell": {"a": 3.885, "c": 9.359}, "sites": [["Gd", "2a", 0, 0, 0], ["Ni", "4d", 0, 0.5, 0.25], ["P", "4e", 0, 0, 0.3748]], "relaxed_in": "r²SCAN", "starting_structure": "a calculated one from the Materials Project"}, "ground_state": {"method": "r²SCAN", "program": "dft", "energy_above_hull_meV_per_atom": 0, "magnetic_order": "antiferromagnetic"}, "notes_on_the_results": {"notes": ["No hyperfine field is given, since in our tests at Eu and Gd its contact part was 3 to 8 times the whole measured field."]}, "run_times": {"this_property": ["r²SCAN single point with electric field gradients, 2 runs (10 atoms, spin-polarised): 50 s (1,512 k-points) and 95 s (3,240 k-points) on 16 vCPUs (AMD EPYC)."]}}